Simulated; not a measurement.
{"series": "A film of polar (Pca2₁) ZrO₂ (001), at the polar bulk's lattice, between Mo(110) electrodes", "what_changes": "the film's thickness", "about": "These values are gathered from the members' own records, and the series may have further members that aren't given here. A pair of members is compared in the methods that have both. The methods disagree on it if two put it in opposite orders, each by more than any stated margin, and it's otherwise too close to tell if one is within that margin. Signs are counted likewise. A percentage is null where the mean size is within the margin. Agreement between methods doesn't show that they're right.", "quantities": [{"quantity": "the upward polarisation in the film's middle, as a share of the bulk's at the same strain, after relaxing from the upward state", "methods_and_checks": ["Each is a shorted, periodic stack at 0 K, relaxed in r²SCAN+rVV10 in VASP from one domain, with interfaces that the learned potential PET-MAD proposed. The other methods are single points on that structure. The electrodes are strained onto the film, by amounts and in cells that can differ between members. An alloy is one ordered arrangement. A stack with an electrode of pure Fe, Co or Ni has collinear spin, and any other has no spin, even if it's magnetic. The barriers' changes on switching also miss our mark. Eight are a mean of 0.7 eV (130%) from measured ones, which is worse than guessing no change. SrRuO₃'s screening length on BaTiO₃ is 2.1 and 3.4 times two measured ones. An electrode twice as thick moved two stacks' changes by 0.05 eV (14 and 10%). Faces of nearly the same energy can have very different barriers, and the search can miss a lower one. Between HfO₂, Hf₀.₅Zr₀.₅O₂ and ZrO₂ on one electrode, beyond the usual shift between those films, 30% of the barriers differed by over 0.25 eV (14% of their mean), and the worst by 2.5 eV, which can reverse the change on switching. So such a difference may come from the face that was found, and not from the film or electrode."], "members": [{"member": "4 cation planes", "note": "Polarised upwards: Its middle is no longer one crystal: its layers differ, or its cells side by side do, as in domains. So no barrier or polarisation is given. The film is reconstructed at both faces, which can move a barrier by several tenths of an eV. It has doubts on its thinness."}, {"member": "6 cation planes", "note": "The film is reconstructed at the face that the polarisation points towards, which can move a barrier by several tenths of an eV. It has doubts on its thinness.", "r²SCAN+rVV10": 0.97}, {"member": "8 cation planes", "note": "The film is reconstructed at the face that the polarisation points towards, which can move a barrier by several tenths of an eV.", "r²SCAN+rVV10": 0.98}, {"member": "10 cation planes", "note": "The film is reconstructed at the face that the polarisation points towards, which can move a barrier by several tenths of an eV.", "r²SCAN+rVV10": 0.99}]}, {"quantity": "the electron barrier at the top electrode, with the polarisation pointing towards it, with HSE06's band edges, in eV", "methods_and_checks": ["Each is a shorted, periodic stack at 0 K, relaxed in r²SCAN+rVV10 in VASP from one domain, with interfaces that the learned potential PET-MAD proposed. The other methods are single points on that structure. The electrodes are strained onto the film, by amounts and in cells that can differ between members. An alloy is one ordered arrangement. A stack with an electrode of pure Fe, Co or Ni has collinear spin, and any other has no spin, even if it's magnetic. A barrier is the distance from the Fermi level to the film's band edge, extrapolated to its outermost cations along the straight line of the electrostatic potential at its middle's atoms, whose slope is the field. In a polar (001) fluorite that line is fitted with a tail from each face, which falls to 31% a plane, so its field is the one that the middle would have without the faces' distortions. The values with HSE06's edges are r²SCAN+rVV10's, moved by HSE06's shift of the edge in the film's bulk, so for one bulk their changes are r²SCAN+rVV10's own. These ideal interfaces miss our marks against measured ones, which are rough, oxidised and full of defects. Our 52 barriers with HSE06's edges are a mean of 0.6 eV (28%) off, counting three that we couldn't calculate as wholly wrong, and their changes between electrodes 0.47 eV (94%), with 71% of signs right. In GaN the Fermi level always came out too near the valence band, by up to 1.2 eV. In our own tests, HSE06 in the whole stack differed from its edges alone by a mean of 0.15 eV, and by up to 0.7 (25%). An electrode twice as thick moved two stacks' barriers by up to 0.07 eV (3%), and Quantum ESPRESSO matched VASP's PBEsol barriers to a mean of 0.01 eV (under 1%). Faces of nearly the same energy can have very different barriers, and the search can miss a lower one. Between HfO₂, Hf₀.₅Zr₀.₅O₂ and ZrO₂ on one electrode, beyond the usual shift between those films, 30% of the barriers differed by over 0.25 eV (14% of their mean), and the worst by 2.5 eV, which can reverse the change on switching. So such a difference may come from the face that was found, and not from the film or electrode."], "members": [{"member": "8 cation planes", "note": "The film is reconstructed at the face that the polarisation points towards, which can move a barrier by several tenths of an eV.", "HSE06's edges on r²SCAN+rVV10's line-up": 1.8}, {"member": "10 cation planes", "note": "The film is reconstructed at the face that the polarisation points towards, which can move a barrier by several tenths of an eV.", "HSE06's edges on r²SCAN+rVV10's line-up": 1.81}]}, {"quantity": "the electron barrier at the top electrode, with the polarisation pointing towards it, in eV", "methods_and_checks": ["Each is a shorted, periodic stack at 0 K, relaxed in r²SCAN+rVV10 in VASP from one domain, with interfaces that the learned potential PET-MAD proposed. The other methods are single points on that structure. The electrodes are strained onto the film, by amounts and in cells that can differ between members. An alloy is one ordered arrangement. A stack with an electrode of pure Fe, Co or Ni has collinear spin, and any other has no spin, even if it's magnetic. A barrier is the distance from the Fermi level to the film's band edge, extrapolated to its outermost cations along the straight line of the electrostatic potential at its middle's atoms, whose slope is the field. In a polar (001) fluorite that line is fitted with a tail from each face, which falls to 31% a plane, so its field is the one that the middle would have without the faces' distortions. These ideal interfaces miss our marks against measured ones, which are rough, oxidised and full of defects. Our 52 barriers with HSE06's edges are a mean of 0.6 eV (28%) off, counting three that we couldn't calculate as wholly wrong, and their changes between electrodes 0.47 eV (94%), with 71% of signs right. In GaN the Fermi level always came out too near the valence band, by up to 1.2 eV. In our own tests, HSE06 in the whole stack differed from its edges alone by a mean of 0.15 eV, and by up to 0.7 (25%). An electrode twice as thick moved two stacks' barriers by up to 0.07 eV (3%), and Quantum ESPRESSO matched VASP's PBEsol barriers to a mean of 0.01 eV (under 1%). Faces of nearly the same energy can have very different barriers, and the search can miss a lower one. Between HfO₂, Hf₀.₅Zr₀.₅O₂ and ZrO₂ on one electrode, beyond the usual shift between those films, 30% of the barriers differed by over 0.25 eV (14% of their mean), and the worst by 2.5 eV, which can reverse the change on switching. So such a difference may come from the face that was found, and not from the film or electrode."], "members": [{"member": "8 cation planes", "note": "The film is reconstructed at the face that the polarisation points towards, which can move a barrier by several tenths of an eV.", "r²SCAN+rVV10": 1.39, "PBEsol": 1.17, "LDA": 1.11, "RPBE": 1.22, "TASK": 1.68}, {"member": "10 cation planes", "note": "The film is reconstructed at the face that the polarisation points towards, which can move a barrier by several tenths of an eV.", "r²SCAN+rVV10": 1.4, "PBEsol": 1.17, "LDA": 1.13, "RPBE": 1.23, "TASK": 1.69}], "agreement": {"margin": 0.05, "all methods": {"on_each_member's_sign": {"agree": 2, "disagree": 0}, "on_each_pair's_order": {"agree": 0, "disagree": 0, "too_close_to_tell": 1}}, "PBEsol against r²SCAN+rVV10": {"on_each_member's_sign": {"agree": 2, "disagree": 0}, "on_each_pair's_order": {"agree": 0, "disagree": 0, "too_close_to_tell": 1}, "mean_difference": -0.225, "mean_absolute_difference_as_percent_of_the_mean_size": 16.1, "mean_absolute_difference_in_changes_between_members_as_percent_of_their_mean_size": null}, "LDA against r²SCAN+rVV10": {"on_each_member's_sign": {"agree": 2, "disagree": 0}, "on_each_pair's_order": {"agree": 0, "disagree": 0, "too_close_to_tell": 1}, "mean_difference": -0.275, "mean_absolute_difference_as_percent_of_the_mean_size": 19.7, "mean_absolute_difference_in_changes_between_members_as_percent_of_their_mean_size": null}, "RPBE against r²SCAN+rVV10": {"on_each_member's_sign": {"agree": 2, "disagree": 0}, "on_each_pair's_order": {"agree": 0, "disagree": 0, "too_close_to_tell": 1}, "mean_difference": -0.17, "mean_absolute_difference_as_percent_of_the_mean_size": 12.2, "mean_absolute_difference_in_changes_between_members_as_percent_of_their_mean_size": null}, "TASK against r²SCAN+rVV10": {"on_each_member's_sign": {"agree": 2, "disagree": 0}, "on_each_pair's_order": {"agree": 0, "disagree": 0, "too_close_to_tell": 1}, "mean_difference": 0.29, "mean_absolute_difference_as_percent_of_the_mean_size": 20.8, "mean_absolute_difference_in_changes_between_members_as_percent_of_their_mean_size": null}}}, {"quantity": "the electron barrier at the top electrode, with the polarisation pointing away from it, with HSE06's band edges, in eV", "methods_and_checks": ["Each is a shorted, periodic stack at 0 K, relaxed in r²SCAN+rVV10 in VASP from one domain, with interfaces that the learned potential PET-MAD proposed. The other methods are single points on that structure. The electrodes are strained onto the film, by amounts and in cells that can differ between members. An alloy is one ordered arrangement. A stack with an electrode of pure Fe, Co or Ni has collinear spin, and any other has no spin, even if it's magnetic. A barrier is the distance from the Fermi level to the film's band edge, extrapolated to its outermost cations along the straight line of the electrostatic potential at its middle's atoms, whose slope is the field. In a polar (001) fluorite that line is fitted with a tail from each face, which falls to 31% a plane, so its field is the one that the middle would have without the faces' distortions. The values with HSE06's edges are r²SCAN+rVV10's, moved by HSE06's shift of the edge in the film's bulk, so for one bulk their changes are r²SCAN+rVV10's own. These ideal interfaces miss our marks against measured ones, which are rough, oxidised and full of defects. Our 52 barriers with HSE06's edges are a mean of 0.6 eV (28%) off, counting three that we couldn't calculate as wholly wrong, and their changes between electrodes 0.47 eV (94%), with 71% of signs right. In GaN the Fermi level always came out too near the valence band, by up to 1.2 eV. In our own tests, HSE06 in the whole stack differed from its edges alone by a mean of 0.15 eV, and by up to 0.7 (25%). An electrode twice as thick moved two stacks' barriers by up to 0.07 eV (3%), and Quantum ESPRESSO matched VASP's PBEsol barriers to a mean of 0.01 eV (under 1%). Faces of nearly the same energy can have very different barriers, and the search can miss a lower one. Between HfO₂, Hf₀.₅Zr₀.₅O₂ and ZrO₂ on one electrode, beyond the usual shift between those films, 30% of the barriers differed by over 0.25 eV (14% of their mean), and the worst by 2.5 eV, which can reverse the change on switching. So such a difference may come from the face that was found, and not from the film or electrode."], "members": [{"member": "8 cation planes", "note": "The film is reconstructed at the face that the polarisation points towards, which can move a barrier by several tenths of an eV.", "HSE06's edges on r²SCAN+rVV10's line-up": 1.83}, {"member": "10 cation planes", "note": "The film is reconstructed at the face that the polarisation points towards, which can move a barrier by several tenths of an eV.", "HSE06's edges on r²SCAN+rVV10's line-up": 1.84}]}, {"quantity": "the electron barrier at the top electrode, with the polarisation pointing away from it, in eV", "methods_and_checks": ["Each is a shorted, periodic stack at 0 K, relaxed in r²SCAN+rVV10 in VASP from one domain, with interfaces that the learned potential PET-MAD proposed. The other methods are single points on that structure. The electrodes are strained onto the film, by amounts and in cells that can differ between members. An alloy is one ordered arrangement. A stack with an electrode of pure Fe, Co or Ni has collinear spin, and any other has no spin, even if it's magnetic. A barrier is the distance from the Fermi level to the film's band edge, extrapolated to its outermost cations along the straight line of the electrostatic potential at its middle's atoms, whose slope is the field. In a polar (001) fluorite that line is fitted with a tail from each face, which falls to 31% a plane, so its field is the one that the middle would have without the faces' distortions. These ideal interfaces miss our marks against measured ones, which are rough, oxidised and full of defects. Our 52 barriers with HSE06's edges are a mean of 0.6 eV (28%) off, counting three that we couldn't calculate as wholly wrong, and their changes between electrodes 0.47 eV (94%), with 71% of signs right. In GaN the Fermi level always came out too near the valence band, by up to 1.2 eV. In our own tests, HSE06 in the whole stack differed from its edges alone by a mean of 0.15 eV, and by up to 0.7 (25%). An electrode twice as thick moved two stacks' barriers by up to 0.07 eV (3%), and Quantum ESPRESSO matched VASP's PBEsol barriers to a mean of 0.01 eV (under 1%). Faces of nearly the same energy can have very different barriers, and the search can miss a lower one. Between HfO₂, Hf₀.₅Zr₀.₅O₂ and ZrO₂ on one electrode, beyond the usual shift between those films, 30% of the barriers differed by over 0.25 eV (14% of their mean), and the worst by 2.5 eV, which can reverse the change on switching. So such a difference may come from the face that was found, and not from the film or electrode."], "members": [{"member": "8 cation planes", "note": "The film is reconstructed at the face that the polarisation points towards, which can move a barrier by several tenths of an eV.", "r²SCAN+rVV10": 1.42, "PBEsol": 1.18, "LDA": 1.14, "RPBE": 1.23, "TASK": 1.7}, {"member": "10 cation planes", "note": "The film is reconstructed at the face that the polarisation points towards, which can move a barrier by several tenths of an eV.", "r²SCAN+rVV10": 1.43, "PBEsol": 1.2, "LDA": 1.16, "RPBE": 1.25, "TASK": 1.71}], "agreement": {"margin": 0.05, "all methods": {"on_each_member's_sign": {"agree": 2, "disagree": 0}, "on_each_pair's_order": {"agree": 0, "disagree": 0, "too_close_to_tell": 1}}, "PBEsol against r²SCAN+rVV10": {"on_each_member's_sign": {"agree": 2, "disagree": 0}, "on_each_pair's_order": {"agree": 0, "disagree": 0, "too_close_to_tell": 1}, "mean_difference": -0.235, "mean_absolute_difference_as_percent_of_the_mean_size": 16.5, "mean_absolute_difference_in_changes_between_members_as_percent_of_their_mean_size": null}, "LDA against r²SCAN+rVV10": {"on_each_member's_sign": {"agree": 2, "disagree": 0}, "on_each_pair's_order": {"agree": 0, "disagree": 0, "too_close_to_tell": 1}, "mean_difference": -0.275, "mean_absolute_difference_as_percent_of_the_mean_size": 19.3, "mean_absolute_difference_in_changes_between_members_as_percent_of_their_mean_size": null}, "RPBE against r²SCAN+rVV10": {"on_each_member's_sign": {"agree": 2, "disagree": 0}, "on_each_pair's_order": {"agree": 0, "disagree": 0, "too_close_to_tell": 1}, "mean_difference": -0.185, "mean_absolute_difference_as_percent_of_the_mean_size": 13.0, "mean_absolute_difference_in_changes_between_members_as_percent_of_their_mean_size": null}, "TASK against r²SCAN+rVV10": {"on_each_member's_sign": {"agree": 2, "disagree": 0}, "on_each_pair's_order": {"agree": 0, "disagree": 0, "too_close_to_tell": 1}, "mean_difference": 0.28, "mean_absolute_difference_as_percent_of_the_mean_size": 19.6, "mean_absolute_difference_in_changes_between_members_as_percent_of_their_mean_size": null}}}, {"quantity": "the top electrode's electron barrier with the polarisation pointing away from it, less that with it pointing towards it, in eV", "methods_and_checks": ["Each is a shorted, periodic stack at 0 K, relaxed in r²SCAN+rVV10 in VASP from one domain, with interfaces that the learned potential PET-MAD proposed. The other methods are single points on that structure. The electrodes are strained onto the film, by amounts and in cells that can differ between members. An alloy is one ordered arrangement. A stack with an electrode of pure Fe, Co or Ni has collinear spin, and any other has no spin, even if it's magnetic. A barrier is the distance from the Fermi level to the film's band edge, extrapolated to its outermost cations along the straight line of the electrostatic potential at its middle's atoms, whose slope is the field. In a polar (001) fluorite that line is fitted with a tail from each face, which falls to 31% a plane, so its field is the one that the middle would have without the faces' distortions. A cubic electrode on a perovskite starts from one registry in both polarities, and otherwise each polarity has its own lowest interfaces. A change in their bonding can outweigh the imperfect screening, and reverse the sign. The barriers' changes on switching also miss our mark. Eight are a mean of 0.7 eV (130%) from measured ones, which is worse than guessing no change. SrRuO₃'s screening length on BaTiO₃ is 2.1 and 3.4 times two measured ones. An electrode twice as thick moved two stacks' changes by 0.05 eV (14 and 10%). Faces of nearly the same energy can have very different barriers, and the search can miss a lower one. Between HfO₂, Hf₀.₅Zr₀.₅O₂ and ZrO₂ on one electrode, beyond the usual shift between those films, 30% of the barriers differed by over 0.25 eV (14% of their mean), and the worst by 2.5 eV, which can reverse the change on switching. So such a difference may come from the face that was found, and not from the film or electrode."], "members": [{"member": "8 cation planes", "note": "The film is reconstructed at the face that the polarisation points towards, which can move a barrier by several tenths of an eV.", "r²SCAN+rVV10": 0.03, "PBEsol": 0.02, "LDA": 0.03, "RPBE": 0.02, "TASK": 0.02}, {"member": "10 cation planes", "note": "The film is reconstructed at the face that the polarisation points towards, which can move a barrier by several tenths of an eV.", "r²SCAN+rVV10": 0.03, "PBEsol": 0.03, "LDA": 0.03, "RPBE": 0.02, "TASK": 0.02}], "agreement": {"margin": 0.05, "all methods": {"on_each_member's_sign": {"agree": 0, "disagree": 0, "too_close_to_tell": 2}, "on_each_pair's_order": {"agree": 0, "disagree": 0, "too_close_to_tell": 1}}, "PBEsol against r²SCAN+rVV10": {"on_each_member's_sign": {"agree": 0, "disagree": 0, "too_close_to_tell": 2}, "on_each_pair's_order": {"agree": 0, "disagree": 0, "too_close_to_tell": 1}, "mean_difference": -0.005, "mean_absolute_difference_as_percent_of_the_mean_size": null, "mean_absolute_difference_in_changes_between_members_as_percent_of_their_mean_size": null}, "LDA against r²SCAN+rVV10": {"on_each_member's_sign": {"agree": 0, "disagree": 0, "too_close_to_tell": 2}, "on_each_pair's_order": {"agree": 0, "disagree": 0, "too_close_to_tell": 1}, "mean_difference": 0.0, "mean_absolute_difference_as_percent_of_the_mean_size": null, "mean_absolute_difference_in_changes_between_members_as_percent_of_their_mean_size": null}, "RPBE against r²SCAN+rVV10": {"on_each_member's_sign": {"agree": 0, "disagree": 0, "too_close_to_tell": 2}, "on_each_pair's_order": {"agree": 0, "disagree": 0, "too_close_to_tell": 1}, "mean_difference": -0.01, "mean_absolute_difference_as_percent_of_the_mean_size": null, "mean_absolute_difference_in_changes_between_members_as_percent_of_their_mean_size": null}, "TASK against r²SCAN+rVV10": {"on_each_member's_sign": {"agree": 0, "disagree": 0, "too_close_to_tell": 2}, "on_each_pair's_order": {"agree": 0, "disagree": 0, "too_close_to_tell": 1}, "mean_difference": -0.01, "mean_absolute_difference_as_percent_of_the_mean_size": null, "mean_absolute_difference_in_changes_between_members_as_percent_of_their_mean_size": null}}}, {"quantity": "the top electrode's effective screening length, in Å", "methods_and_checks": ["Each is a shorted, periodic stack at 0 K, relaxed in r²SCAN+rVV10 in VASP from one domain, with interfaces that the learned potential PET-MAD proposed. The other methods are single points on that structure. The electrodes are strained onto the film, by amounts and in cells that can differ between members. An alloy is one ordered arrangement. A stack with an electrode of pure Fe, Co or Ni has collinear spin, and any other has no spin, even if it's magnetic. A barrier is the distance from the Fermi level to the film's band edge, extrapolated to its outermost cations along the straight line of the electrostatic potential at its middle's atoms, whose slope is the field. In a polar (001) fluorite that line is fitted with a tail from each face, which falls to 31% a plane, so its field is the one that the middle would have without the faces' distortions. The effective screening length is ε₀ times the barrier's change on switching, over the displacement field's. A cubic electrode on a perovskite starts from one registry in both polarities, and otherwise each polarity has its own lowest interfaces. A change in their bonding can outweigh the imperfect screening, and reverse the sign. The barriers' changes on switching also miss our mark. Eight are a mean of 0.7 eV (130%) from measured ones, which is worse than guessing no change. SrRuO₃'s screening length on BaTiO₃ is 2.1 and 3.4 times two measured ones. An electrode twice as thick moved two stacks' changes by 0.05 eV (14 and 10%). Faces of nearly the same energy can have very different barriers, and the search can miss a lower one. Between HfO₂, Hf₀.₅Zr₀.₅O₂ and ZrO₂ on one electrode, beyond the usual shift between those films, 30% of the barriers differed by over 0.25 eV (14% of their mean), and the worst by 2.5 eV, which can reverse the change on switching. So such a difference may come from the face that was found, and not from the film or electrode."], "members": [{"member": "8 cation planes", "note": "The film is reconstructed at the face that the polarisation points towards, which can move a barrier by several tenths of an eV.", "r²SCAN+rVV10": 0.002}, {"member": "10 cation planes", "note": "The film is reconstructed at the face that the polarisation points towards, which can move a barrier by several tenths of an eV.", "r²SCAN+rVV10": 0.003}]}, {"quantity": "the field along the polarisation, in MV/cm", "methods_and_checks": ["Each is a shorted, periodic stack at 0 K, relaxed in r²SCAN+rVV10 in VASP from one domain, with interfaces that the learned potential PET-MAD proposed. The other methods are single points on that structure. The electrodes are strained onto the film, by amounts and in cells that can differ between members. An alloy is one ordered arrangement. A stack with an electrode of pure Fe, Co or Ni has collinear spin, and any other has no spin, even if it's magnetic. A barrier is the distance from the Fermi level to the film's band edge, extrapolated to its outermost cations along the straight line of the electrostatic potential at its middle's atoms, whose slope is the field. In a polar (001) fluorite that line is fitted with a tail from each face, which falls to 31% a plane, so its field is the one that the middle would have without the faces' distortions. A cubic electrode on a perovskite starts from one registry in both polarities, and otherwise each polarity has its own lowest interfaces. A change in their bonding can outweigh the imperfect screening, and reverse the sign. The barriers' changes on switching also miss our mark. Eight are a mean of 0.7 eV (130%) from measured ones, which is worse than guessing no change. SrRuO₃'s screening length on BaTiO₃ is 2.1 and 3.4 times two measured ones. An electrode twice as thick moved two stacks' changes by 0.05 eV (14 and 10%). Faces of nearly the same energy can have very different barriers, and the search can miss a lower one. Between HfO₂, Hf₀.₅Zr₀.₅O₂ and ZrO₂ on one electrode, beyond the usual shift between those films, 30% of the barriers differed by over 0.25 eV (14% of their mean), and the worst by 2.5 eV, which can reverse the change on switching. So such a difference may come from the face that was found, and not from the film or electrode."], "members": [{"member": "8 cation planes", "note": "The film is reconstructed at the face that the polarisation points towards, which can move a barrier by several tenths of an eV.", "r²SCAN+rVV10": -0.15, "PBEsol": -0.09, "LDA": -0.15, "RPBE": -0.09, "TASK": -0.13}, {"member": "10 cation planes", "note": "The film is reconstructed at the face that the polarisation points towards, which can move a barrier by several tenths of an eV.", "r²SCAN+rVV10": -0.14, "PBEsol": -0.12, "LDA": -0.14, "RPBE": -0.1, "TASK": -0.11}], "agreement": {"margin": 0.3, "all methods": {"on_each_member's_sign": {"agree": 0, "disagree": 0, "too_close_to_tell": 2}, "on_each_pair's_order": {"agree": 0, "disagree": 0, "too_close_to_tell": 1}}, "PBEsol against r²SCAN+rVV10": {"on_each_member's_sign": {"agree": 0, "disagree": 0, "too_close_to_tell": 2}, "on_each_pair's_order": {"agree": 0, "disagree": 0, "too_close_to_tell": 1}, "mean_difference": 0.04, "mean_absolute_difference_as_percent_of_the_mean_size": null, "mean_absolute_difference_in_changes_between_members_as_percent_of_their_mean_size": null}, "LDA against r²SCAN+rVV10": {"on_each_member's_sign": {"agree": 0, "disagree": 0, "too_close_to_tell": 2}, "on_each_pair's_order": {"agree": 0, "disagree": 0, "too_close_to_tell": 1}, "mean_difference": 0.0, "mean_absolute_difference_as_percent_of_the_mean_size": null, "mean_absolute_difference_in_changes_between_members_as_percent_of_their_mean_size": null}, "RPBE against r²SCAN+rVV10": {"on_each_member's_sign": {"agree": 0, "disagree": 0, "too_close_to_tell": 2}, "on_each_pair's_order": {"agree": 0, "disagree": 0, "too_close_to_tell": 1}, "mean_difference": 0.05, "mean_absolute_difference_as_percent_of_the_mean_size": null, "mean_absolute_difference_in_changes_between_members_as_percent_of_their_mean_size": null}, "TASK against r²SCAN+rVV10": {"on_each_member's_sign": {"agree": 0, "disagree": 0, "too_close_to_tell": 2}, "on_each_pair's_order": {"agree": 0, "disagree": 0, "too_close_to_tell": 1}, "mean_difference": 0.025, "mean_absolute_difference_as_percent_of_the_mean_size": null, "mean_absolute_difference_in_changes_between_members_as_percent_of_their_mean_size": null}}}]}